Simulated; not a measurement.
{"series": "Permittivity and gap: perovskite KMO₃, as a (111) film at 0% biaxial strain", "what_changes": "M", "about": "These values are gathered from the members' own records, and the series may have further members that aren't given here. A pair of members is compared in the methods that have both. The methods disagree on it if two put it in opposite orders, each by more than any stated margin, and it's otherwise too close to tell if one is within that margin. Signs are counted likewise. A percentage is null where the mean size is within the margin. Agreement between methods doesn't show that they're right.", "quantities": [{"quantity": "1000 over the static permittivity normal to the film", "methods_and_checks": [{"for": ["Nb"], "about": "DFT in VASP at 0 K, in small ordered cells, from structures that the learned potential PET-MAD proposed. Each functional has its own relaxations. A ferroelectric cell's permittivity is that of one frozen domain. So a dopant or strain that makes it more polar can lower it here, and yet raise it at room temperature, by bringing the Curie point nearer. No such permittivity has a check against measurements. Of the checks against measurements that bear on such cells, r²SCAN+rVV10 passed 2 and missed 3, as the members' records say."}, {"for": ["Ta"], "about": "DFT in VASP at 0 K, in small ordered cells, from structures that the learned potential PET-MAD proposed. Each functional has its own relaxations. A ferroelectric cell's permittivity is that of one frozen domain. So a dopant or strain that makes it more polar can lower it here, and yet raise it at room temperature, by bringing the Curie point nearer. No such permittivity has a check against measurements. Of the checks against measurements that bear on such cells, r²SCAN+rVV10 passed 2 and missed 3, as the members' records say. "}]}, {"quantity": "1000 over the mean static permittivity", "methods_and_checks": [{"for": ["Nb"], "about": "DFT in VASP at 0 K, in small ordered cells, from structures that the learned potential PET-MAD proposed. Each functional has its own relaxations. A ferroelectric cell's permittivity is that of one frozen domain. So a dopant or strain that makes it more polar can lower it here, and yet raise it at room temperature, by bringing the Curie point nearer. No such permittivity has a check against measurements. Of the checks against measurements that bear on such cells, r²SCAN+rVV10 passed 2 and missed 3, as the members' records say."}, {"for": ["Ta"], "about": "DFT in VASP at 0 K, in small ordered cells, from structures that the learned potential PET-MAD proposed. Each functional has its own relaxations. A ferroelectric cell's permittivity is that of one frozen domain. So a dopant or strain that makes it more polar can lower it here, and yet raise it at room temperature, by bringing the Curie point nearer. No such permittivity has a check against measurements. Of the checks against measurements that bear on such cells, r²SCAN+rVV10 passed 2 and missed 3, as the members' records say. "}]}, {"quantity": "the permittivity between fields of ±1 MV/cm normal to the film", "methods_and_checks": ["DFT in VASP at 0 K, in small ordered cells, from structures that the learned potential PET-MAD proposed. Each functional has its own relaxations. Of the checks against measurements that bear on such cells, r²SCAN+rVV10 passed none and missed 1, as the members' records say."]}, {"quantity": "the gap, in eV", "methods_and_checks": ["DFT in VASP at 0 K, in small ordered cells, from structures that the learned potential PET-MAD proposed. Each functional has its own relaxations, but for the hybrids and any G₀W₀, which are on the r²SCAN+rVV10 structures. Of the checks against measurements that bear on such cells, HSE06 passed 1 and missed none, as the members' records say."], "agreement": {"margin": 0.02, "all methods": {"on_each_pair's_order": {"agree": 0, "disagree": 0, "too_close_to_tell": 1}}, "PBEsol against r²SCAN+rVV10": {"on_each_pair's_order": {"agree": 0, "disagree": 0, "too_close_to_tell": 1}, "mean_difference": -0.475, "mean_absolute_difference_as_percent_of_the_mean_size": 18.3}, "LDA against r²SCAN+rVV10": {"on_each_pair's_order": {"agree": 1, "disagree": 0}, "mean_difference": -0.59, "mean_absolute_difference_as_percent_of_the_mean_size": 22.7}, "HSE06 against r²SCAN+rVV10": {"on_each_pair's_order": {"agree": 1, "disagree": 0}, "mean_difference": 0.96, "mean_absolute_difference_as_percent_of_the_mean_size": 37.0}, "dielectric-dependent hybrid against r²SCAN+rVV10": {"on_each_pair's_order": {"agree": 1, "disagree": 0}, "mean_difference": 1.14, "mean_absolute_difference_as_percent_of_the_mean_size": 43.7}}}]}